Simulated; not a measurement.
{"title": "GeCl₂(g) + Cl* → GeCl₃*, at a surface Si atom on Cl-covered Si(110)", "sort": "insertion in a surface bond", "process": "epitaxy on Si from the vapour, or its doping, pretreatment or contamination", "equation": "GeCl₂(g) + Cl* → GeCl₃*", "surface": "Cl-covered Si(110): unreconstructed. Each dangling bond bears Cl. That layer is crowded, so taking an atom from it also relieves strain. The site is a surface Si atom. In the equation, * marks a group on the surface.", "molecules": ["dichlorogermylene"], "series": [{"series": "insertion in a surface bond, as the reaction changes (crystal: Si; face: (110); cover of the other sites: Cl; at a surface Si atom)", "what_changes": "the reaction", "here": "GeCl₂(g) + Cl* → GeCl₃*"}, {"series": "insertion in a surface bond, as the face changes (reaction: GeCl₂(g) + Cl* → GeCl₃*; crystal: Si; cover of the other sites: Cl; at a surface Si atom)", "what_changes": "the face", "here": "(110)"}, {"series": "insertion in a surface bond, as the crystal changes (reaction: GeCl₂(g) + Cl* → GeCl₃*; face: (110); cover of the other sites: Cl)", "what_changes": "the crystal", "here": "Si, at a surface Si atom"}], "method": {"slab": "The slab has 5 atomic layers, and was built at the bulk's r²SCAN+rVV10 lattice constants. Its lowest layer is held, as is the underside's ending of H. The top's reconstruction and cover were chosen, and weren't tested against others. For this record DFT relaxed all but the 24 held atoms of the slab's 84 (Si₆₀H₁₂Cl₁₂), in a periodic cell of 11.53 by 10.87 Å at 90° (1.25 nm²) that is 27.5 Å high.", "dft": "Plane-wave PAW DFT in our DFT code, with a cutoff of 510 eV (around which the plane waves fade out), a 2×2 mesh of k-points shifted from Γ by 0.5 and 0.5 of a step, Gaussian smearing of 0.02 eV and a dipole correction. Each gas is one molecule in a box, at the same cutoff. Structures were converged on r²SCAN+rVV10's own forces, to 0.03 eV/Å unless a doubt says otherwise, by our optimiser, in which a learned potential only chooses the next point. Each energy is then a single point with a search for lower electronic states, magnetic ones included. The values in HSE06-D3(BJ), rev-vdW-DF2 and RPBE are such single points on r²SCAN+rVV10's structures, and not those methods' own minima or saddles. RPBE has no dispersion term, so can put a state that dispersion binds, as it does a large adsorbed molecule, far too high.", "search": "Paths were searched with the potential PET-MAD (PET-MAD-S 1.6, learned from r²SCAN without spin), with D3(BJ) added. From 1 choice of reacting atoms it relaxed 113 poses with the bonds half made, tried to climb from 6 of them to saddles, and drove the bonds from 10 other starts, and found 16 paths, repeats included. 3 of the lowest paths were then tried in DFT. The record gives one that runs downhill from the gas if there is one, and otherwise the lowest, preferring those without side reactions. Each saddle has a negative curvature in DFT, and was followed down on both sides. A lower path, or another reaction altogether, may exist. Any barrier between the gas and the path's start wasn't searched for in DFT.", "clusters": "A value “on a cluster” is the slab's in HSE06-D3(BJ), plus the named method's less HSE06-D3(BJ)'s on H9Cl3GeSi4, which is cut from each structure around the reacting atoms, with H on its 9 cut bonds. A gas is its own cluster. Those runs are our DFT code's, all-electron and scalar-relativistic, with the functionals in x2c-TZVPPall with added diffuse functions, and with no counterpoise correction. CCSD(T) is on restricted Hartree–Fock orbitals, with a frozen core and frozen natural orbitals, in x2c-TZVPPall, and MP2 adds the step to x2c-QZVPPall with diffuse functions, without extrapolating. Whatever the cluster leaves out, such as most of a molecule's binding by dispersion, stays the hybrid's. As a test of the cut, the change from r²SCAN+rVV10 to HSE06-D3(BJ) in the barrier differs by 0.03 eV between cluster and slab, or 2% of that value.", "zero_point_terms": "They are harmonic, from the vibrations of 8 atoms at and around the reacting bonds, with all the others held. Each is for r²SCAN+rVV10's own states, and needn't suit a method whose value is between others.", "warnings": "The optimiser's points go through the program's interface for dynamics, which can warn of a trajectory's energy whenever the search jumps to an unrelated structure. A real change of electronic state at a given structure shows against its single point, and is then listed as a doubt."}, "known_errors": ["This sort of step hasn't been checked against measurements. Where 17 of our saddles' energies from the gas were set against experiments, mostly for small molecules on silicon and metals, r²SCAN+rVV10 was off by 0.38 eV on average (70% of their mean size), and too low in 16. On the same structures the error was 0.30 eV (55%) in rev-vdW-DF2, 0.28 eV (51%) in RPBE.", "In 94 random steps of this kind, a second search with two to four times the tries found a path more than 0.1 eV lower, or one with no barrier, in 6, where barriers averaged 1.0 eV. Six slower ones hadn't ended, and neither search can find a mechanism that wasn't among its routes.", "On our structures, mostly of non-metals, VASP's single points repeated 133 of r²SCAN+rVV10's barriers to 0.008 eV on average (1% of their mean size), and 159 reaction energies to 0.012 eV (1%). A finer k-mesh moved such values by under 0.01 eV on average (under 1%), and by 0.17 eV at most.", "Energies are electronic ones, extrapolated to no smearing, with no zero-point, thermal or entropy terms and no spin–orbit coupling. They hold for this slab and coverage, and the slab's size wasn't varied for this case."], "reacting_bonds": {"site_and_mechanism": "the Ge atom enters the Si–Cl bond", "bonds_to_form": ["Ge85–Si5", "Ge85–Cl83"], "bonds_to_break": ["Si5–Cl83"]}, "outcome": "One saddle was found on the path.", "values": [{"quantity": "barrier", "definition": "The energy of the saddle less that of the adsorbed complex. The path itself starts 0.04 eV above the latter, and no barrier between those two was calculated.", "eV": {"r²SCAN+rVV10": 1.92, "CCSD(T) on a cluster": 2.22, "HSE06-D3(BJ)": 2.06, "rev-vdW-DF2": 1.9, "RPBE": 2.33, "ωB97M-V on a cluster": 2.27}, "agreement": "The slab's 3 methods with dispersion span 0.16 eV, or 8% of r²SCAN+rVV10's value.", "zero_point_term_to_add_eV": {"r²SCAN+rVV10": -0.01}}, {"quantity": "saddle's energy from the gas", "definition": "The energy of the saddle less that of the reactants apart. It's negative where the saddle lies below the gas's level.", "eV": {"r²SCAN+rVV10": 1.51, "CCSD(T) on a cluster": 1.79, "HSE06-D3(BJ)": 1.56, "rev-vdW-DF2": 1.5, "RPBE": 2.52, "ωB97M-V on a cluster": 1.81}, "agreement": "The slab's 3 methods with dispersion agree on the sign, and span 0.06 eV, or 4% of r²SCAN+rVV10's value. RPBE, without dispersion, has the same sign as r²SCAN+rVV10.", "zero_point_term_to_add_eV": {"r²SCAN+rVV10": 0.0}}, {"quantity": "reverse barrier", "definition": "The energy of the saddle less that of the path's end.", "eV": {"r²SCAN+rVV10": 1.31, "CCSD(T) on a cluster": 1.4, "HSE06-D3(BJ)": 1.35, "rev-vdW-DF2": 1.11, "RPBE": 1.27, "ωB97M-V on a cluster": 1.31}, "agreement": "The slab's 3 methods with dispersion span 0.24 eV, or 18% of r²SCAN+rVV10's value.", "zero_point_term_to_add_eV": {"r²SCAN+rVV10": -0.02}}, {"quantity": "largest rise", "definition": "Each method's own largest rise from one state to a later one, between the reactants and the products, among the states that it calculated. In r²SCAN+rVV10 it's from the adsorbed complex to the saddle.", "eV": {"r²SCAN+rVV10": 1.92, "CCSD(T) on a cluster": 2.22, "HSE06-D3(BJ)": 2.06, "rev-vdW-DF2": 1.9, "RPBE": 2.52, "ωB97M-V on a cluster": 2.27}, "agreement": "The slab's 3 methods with dispersion span 0.16 eV, or 8% of r²SCAN+rVV10's value.", "zero_point_term_to_add_eV": {"r²SCAN+rVV10": -0.01}}, {"quantity": "adsorption energy", "definition": "The energy of the adsorbed complex less that of the reactants apart. It's negative where the gas binds, before it reacts. Only places near the reacting sites were searched.", "eV": {"r²SCAN+rVV10": -0.42, "CCSD(T) on a cluster": -0.43, "HSE06-D3(BJ)": -0.5, "rev-vdW-DF2": -0.4, "RPBE": 0.19, "ωB97M-V on a cluster": -0.46}, "agreement": "The slab's 3 methods with dispersion agree on the sign, and span 0.10 eV, or 24% of r²SCAN+rVV10's value. RPBE, without dispersion, has the opposite sign to r²SCAN+rVV10.", "zero_point_term_to_add_eV": {"r²SCAN+rVV10": 0.01}}, {"quantity": "reaction energy", "definition": "The energy of the path's end less that of the reactants apart. It's negative where the step releases energy. The product is the minimum in which this path ends, and may not be the lowest.", "eV": {"r²SCAN+rVV10": 0.19, "CCSD(T) on a cluster": 0.39, "HSE06-D3(BJ)": 0.21, "rev-vdW-DF2": 0.39, "RPBE": 1.25, "ωB97M-V on a cluster": 0.5}, "agreement": "The slab's 3 methods with dispersion agree on the sign, and span 0.20 eV, or 105% of r²SCAN+rVV10's value. RPBE, without dispersion, has the same sign as r²SCAN+rVV10.", "zero_point_term_to_add_eV": {"r²SCAN+rVV10": 0.03}}], "rate_constants": {"about": "log₁₀ of rates in s⁻¹ over one saddle at one site, by harmonic transition-state theory. Each takes its method's energies, and r²SCAN+rVV10's quantum vibrations of the atoms that the zero-point terms cover, with those under 50 cm⁻¹ raised to that. The spread is that of the methods with dispersion. It isn't the whole error, since tunnelling, other paths, anharmonic motion and the other atoms' entropy are left out. None is given where a barrier is too low for the theory, or from a molecule that the method binds by under 3kT. They haven't been checked against measurements, and aren't rates of growth or etching.", "tables": [{"of": "From the gas over the saddle. It's for a free site and an ideal gas at 1 Torr, and holds while adsorbed molecules mostly desorb again. None is given where they would mostly fill the site.", "rates": [{"celsius": 400, "log10_per_second": {"r²SCAN+rVV10": -10.8, "CCSD(T) on a cluster": -12.9, "HSE06-D3(BJ)": -11.2, "rev-vdW-DF2": -10.8, "RPBE": -18.4, "ωB97M-V on a cluster": -13.1}, "spread_in_decades": 2.3}, {"celsius": 600, "log10_per_second": {"r²SCAN+rVV10": -8.0, "CCSD(T) on a cluster": -9.7, "HSE06-D3(BJ)": -8.3, "rev-vdW-DF2": -8.0, "RPBE": -13.9, "ωB97M-V on a cluster": -9.8}, "spread_in_decades": 1.8}, {"celsius": 800, "log10_per_second": {"r²SCAN+rVV10": -6.2, "CCSD(T) on a cluster": -7.6, "HSE06-D3(BJ)": -6.5, "rev-vdW-DF2": -6.2, "RPBE": -11.0, "ωB97M-V on a cluster": -7.6}, "spread_in_decades": 1.4}, {"celsius": 1000, "log10_per_second": {"r²SCAN+rVV10": -5.0, "CCSD(T) on a cluster": -6.1, "HSE06-D3(BJ)": -5.2, "rev-vdW-DF2": -5.0, "RPBE": -9.0, "ωB97M-V on a cluster": -6.2}, "spread_in_decades": 1.2}]}, {"of": "From the adsorbed complex over the saddle. The molecule can desorb instead, so this doesn't rank gases by how readily they react.", "rates": [{"celsius": 400, "log10_per_second": {"r²SCAN+rVV10": -2.6, "CCSD(T) on a cluster": -4.8, "HSE06-D3(BJ)": -3.6, "rev-vdW-DF2": -2.5, "RPBE": null, "ωB97M-V on a cluster": -5.2}, "spread_in_decades": 2.7}, {"celsius": 600, "log10_per_second": {"r²SCAN+rVV10": 0.7, "CCSD(T) on a cluster": -1.0, "HSE06-D3(BJ)": -0.1, "rev-vdW-DF2": 0.8, "RPBE": null, "ωB97M-V on a cluster": -1.3}, "spread_in_decades": 2.1}, {"celsius": 800, "log10_per_second": {"r²SCAN+rVV10": 2.7, "CCSD(T) on a cluster": 1.3, "HSE06-D3(BJ)": 2.1, "rev-vdW-DF2": 2.8, "RPBE": null, "ωB97M-V on a cluster": 1.1}, "spread_in_decades": 1.7}, {"celsius": 1000, "log10_per_second": {"r²SCAN+rVV10": 4.2, "CCSD(T) on a cluster": 3.0, "HSE06-D3(BJ)": 3.6, "rev-vdW-DF2": 4.2, "RPBE": null, "ωB97M-V on a cluster": 2.8}, "spread_in_decades": 1.4}]}, {"of": "Backwards from the path's end over the saddle.", "rates": [{"celsius": 400, "log10_per_second": {"r²SCAN+rVV10": 3.3, "CCSD(T) on a cluster": 2.6, "HSE06-D3(BJ)": 3.0, "rev-vdW-DF2": 4.8, "RPBE": 3.6, "ωB97M-V on a cluster": 3.3}, "spread_in_decades": 2.2}, {"celsius": 600, "log10_per_second": {"r²SCAN+rVV10": 5.5, "CCSD(T) on a cluster": 5.0, "HSE06-D3(BJ)": 5.3, "rev-vdW-DF2": 6.7, "RPBE": 5.8, "ωB97M-V on a cluster": 5.5}, "spread_in_decades": 1.7}, {"celsius": 800, "log10_per_second": {"r²SCAN+rVV10": 6.9, "CCSD(T) on a cluster": 6.5, "HSE06-D3(BJ)": 6.7, "rev-vdW-DF2": 7.9, "RPBE": 7.1, "ωB97M-V on a cluster": 6.9}, "spread_in_decades": 1.4}, {"celsius": 1000, "log10_per_second": {"r²SCAN+rVV10": 7.9, "CCSD(T) on a cluster": 7.5, "HSE06-D3(BJ)": 7.7, "rev-vdW-DF2": 8.7, "RPBE": 8.1, "ωB97M-V on a cluster": 7.9}, "spread_in_decades": 1.2}]}]}, "states": {"about": "All of these are r²SCAN+rVV10's, unless a key names another method. An atom's number is its place in the cell, and a bonded neighbour is any atom within about 1.3 times the sum of the covalent radii, which at a saddle can be a mere contact. Energies count from the surface before the step, with any arriving gas far away. An imaginary wavenumber is from DFT's curvature along a direction that the optimiser's model gave, so its size is a lower limit. Bader's charges are left out where their basins were doubtful, and on a slab with covalent bonds between like atoms, where their signs can mislead. Löwdin's are on another scale, and are too positive by the electrons that their orbitals miss, as their mean shows. A slab's gap and edges are those of the whole thin slab at its k-points, surface states and underside included, so they aren't the material's own. Those points omit Γ, so they can overstate even the slab's gap, and serve only to compare states. Where a molecule has no bound empty level, its LUMO is a state of its box. The dipole is the whole cell's, and is positive where its positive end is on top.", "in_order": [{"state": "the surface before the step", "is": "a minimum", "lengths_Å": {"Si5–Cl83": 2.05}, "bonded_neighbours_Å": {"Si5": "Cl83 2.05, Si3 2.32, Si2 2.32, Si17 2.34", "Cl83": "Si5 2.05"}, "loewdin_charges_e": {"Si5": 0.34, "Cl83": -0.18, "mean of all atoms": 0.05}, "gap_eV": {"r²SCAN+rVV10": 2.05, "HSE06-D3(BJ)": 2.49}, "band_edges_from_the_vacuum_eV": {"r²SCAN+rVV10": {"highest_filled": -6.44, "lowest_empty": -4.39}, "HSE06-D3(BJ)": {"highest_filled": -6.77, "lowest_empty": -4.28}}, "dipole_e_Å": -0.85}, {"state": "the arriving gas", "is": "a molecule of GeCl₂", "bonded_neighbours_Å": {"Ge85": "Cl86 2.18, Cl87 2.18"}, "loewdin_charges_e": {"Ge85": 0.61, "mean of all atoms": 0.05}, "homo_lumo_gap_eV": {"r²SCAN+rVV10": 3.62, "HSE06-D3(BJ)": 4.37}}, {"state": "the adsorbed complex", "is": "a minimum off the path, the lowest that was found with the gas whole, which may lie at another site", "energy_eV": -0.42, "lengths_Å": {"Ge85–Cl83": 3.06, "Ge85–Cl74": 3.62}, "bonded_neighbours_Å": {"Cl74": "Si3 2.06", "Cl83": "Si5 2.06", "Ge85": "Cl87 2.20, Cl86 2.20"}, "loewdin_charges_e": {"Cl74": -0.17, "Cl83": -0.15, "Ge85": 0.56, "mean of all atoms": 0.05}, "gap_eV": {"r²SCAN+rVV10": 2.05, "HSE06-D3(BJ)": 2.49}, "dipole_e_Å": -1.09}, {"state": "the path's start", "is": "a minimum", "energy_eV": -0.38, "lengths_Å": {"Ge85–Si5": 5.28, "Ge85–Cl83": 3.88, "Si5–Cl83": 2.05}}, {"state": "the saddle", "is": "a saddle", "energy_eV": 1.51, "lengths_Å": {"Ge85–Si5": 2.84, "Ge85–Cl83": 2.29, "Si5–Cl83": 2.65}, "angles_deg": {"Cl83–Si5–Ge85": 49, "Si5–Cl83–Ge85": 70}, "imaginary_wavenumber_per_cm": 160, "bonded_neighbours_Å": {"Si5": "Si2 2.32, Si3 2.33, Si17 2.43, Cl83 2.65", "Cl83": "Ge85 2.29, Si5 2.65", "Ge85": "Cl86 2.19, Cl87 2.19, Cl83 2.29"}, "loewdin_charges_e": {"Si5": 0.22, "Cl83": -0.19, "Ge85": 0.57, "mean of all atoms": 0.05}, "gap_eV": {"r²SCAN+rVV10": 1.17, "HSE06-D3(BJ)": 1.6}, "dipole_e_Å": -1.24}, {"state": "the path's end", "is": "a minimum", "energy_eV": 0.19, "lengths_Å": {"Ge85–Si5": 2.66, "Ge85–Cl83": 2.15, "Si5–Cl83": 4.2}, "bonded_neighbours_Å": {"Si5": "Si3 2.34, Si2 2.34, Si17 2.45, Ge85 2.66", "Cl83": "Ge85 2.15", "Ge85": "Cl86 2.15, Cl83 2.15, Cl87 2.16, Si5 2.66"}, "loewdin_charges_e": {"Si5": 0.04, "Cl83": -0.2, "Ge85": 0.76, "mean of all atoms": 0.05}, "gap_eV": {"r²SCAN+rVV10": 1.77, "HSE06-D3(BJ)": 2.25}, "dipole_e_Å": -1.13}]}, "structures": {"about": "Positions in Å of the reacting groups and the atoms that hold them, with the vacuum along +z. The slab is periodic in its plane, so two bonded atoms may be printed a cell apart. The minima and saddles are r²SCAN+rVV10's.", "the path's start": "Si2 3.85 1.39 14.74; Si3 7.69 1.37 14.79; Si5 5.77 2.67 14.83; Si17 5.77 4.09 12.97; Cl83 5.74 3.35 16.76; Ge85 3.51 1.76 19.51; Cl86 3.96 3.89 19.80; Cl87 5.51 0.92 19.77", "the saddle": "Si2 3.79 1.38 14.66; Si3 7.64 1.39 14.87; Si5 5.68 2.63 15.11; Si17 5.76 4.04 13.13; Cl83 6.78 3.35 17.42; Ge85 4.74 2.38 17.78; Cl86 3.94 3.77 19.26; Cl87 5.31 0.72 19.09", "the path's end": "Si2 3.85 1.40 14.81; Si3 7.68 1.40 14.79; Si5 5.77 2.70 15.20; Si17 5.77 4.03 13.14; Cl83 7.40 3.78 18.92; Ge85 5.78 2.85 17.85; Cl86 4.12 3.74 18.91; Cl87 5.80 0.88 18.72"}, "run_times": ["relaxations with the learned potential PET-MAD and D3(BJ) (84 atoms): 43 s on 8 vCPUs (AMD EPYC).", "search for the step's paths with the learned potential PET-MAD and D3(BJ) (87 atoms): 1,770 s on 16 vCPUs (AMD EPYC).", "r²SCAN+rVV10 relaxation in our DFT code, with the learned potential PET-MAD choosing the steps, 3 runs (84 to 87 atoms): 34 to 133 s each on 16 vCPUs (AMD EPYC, AMD EPYC 9755).", "r²SCAN+rVV10 single point in our DFT code, with a search for lower electronic states, 6 runs (84 to 87 atoms): 54 to 293 s each on 16 vCPUs (AMD EPYC, Intel Xeon).", "r²SCAN+rVV10 relaxation of a molecule in our DFT code, with the learned potential PET-MAD choosing the steps (3 atoms): 22 s on 8 vCPUs (Intel Xeon).", "r²SCAN+rVV10 single point of a molecule in our DFT code, with a search for lower electronic states (3 atoms): 21 s on 8 vCPUs (AMD EPYC).", "r²SCAN+rVV10 search for saddles and their ends in our DFT code, with the learned potential PET-MAD choosing the steps (87 atoms): 707 s on 16 vCPUs (AMD EPYC).", "rev-vdW-DF2 single point of a molecule in our DFT code, with a search for lower electronic states (3 atoms): 19 s on 8 vCPUs (AMD EPYC).", "RPBE single point of a molecule in our DFT code, with a search for lower electronic states (3 atoms): 12 s on 8 vCPUs (AMD EPYC).", "HSE06-D3(BJ) single point of a molecule in our DFT code, with a search for lower electronic states (3 atoms): 21 s on 8 vCPUs (AMD EPYC).", "rev-vdW-DF2 single point in our DFT code, with a search for lower electronic states (84 atoms): 50 s on 16 vCPUs (AMD EPYC).", "RPBE single point in our DFT code, with a search for lower electronic states (84 atoms): 40 s on 16 vCPUs (AMD EPYC).", "HSE06-D3(BJ) single point in our DFT code, with a search for lower electronic states (84 atoms): 14 s on one H200.", "rev-vdW-DF2 single points on 3 structures in our DFT code, with a search for lower electronic states (87 atoms): 360 s on 16 vCPUs (Intel Xeon).", "RPBE single points on 3 structures in our DFT code, with a search for lower electronic states (87 atoms): 109 s on 16 vCPUs (AMD EPYC).", "HSE06-D3(BJ) single points on 3 structures in our DFT code, with a search for lower electronic states (87 atoms): 1,036 s on 16 vCPUs (AMD EPYC).", "r²SCAN+rVV10 force constants by finite differences in our DFT code, 4 runs (84 to 87 atoms): 261 to 811 s each on 16 vCPUs (AMD EPYC, AMD EPYC 9755).", "r²SCAN+rVV10 force constants by finite differences in our DFT code (3 atoms): 50 s on 8 vCPUs (AMD EPYC).", "single points of a molecule or a capped cluster in HSE06-D3(BJ), ωB97M-V, r²SCAN+rVV10, in a triple-zeta basis, in our DFT code, 5 runs (3 to 17 atoms): 7 to 46 s each on 8 vCPUs (AMD EPYC, AMD EPYC 9755).", "CCSD(T) of a molecule or a capped cluster in a triple-zeta basis, with MP2 in a quadruple-zeta one, in our DFT code, 2 runs (3 to 14 atoms): 14 to 58 s each on 8 vCPUs (AMD EPYC, AMD EPYC 9755).", "CCSD(T) of a molecule or a capped cluster in a triple-zeta basis, with MP2 in a quadruple-zeta one, in our DFT code, 3 runs (17 atoms): 69 to 122 s each on 16 vCPUs (AMD EPYC, Intel Xeon)."]}